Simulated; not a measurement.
{"formula": "C6H22CuN4O8", "space_group": "P-1", "property": "effective masses", "method": {"name": "r²SCAN+rVV10 without spin–orbit coupling or phonons, as the bare bands' conductivity masses, averaged over each edge's carriers at 300 K", "program": "The DFT code and BoltzTraP2 26.3.1"}, "notes": ["A carrier's mass is the harmonic mean over directions.", "The distance to the next band is the least at one k-point, among the states within 0.1 eV of the edge.", "A density-of-states mass is that of one band with both spins which would hold as many carriers.", "The moments are held in their order, which a real crystal may have lost at 300 K. Another order, even of nearly the same energy, can halve or double a heavy mass.", "Values are capped at 50 mₑ. A heavier mass is only rough, and the interpolation's noise can make it far too light.", "Coordinates of k are in the reciprocal axes of the conventional cell.", "The remaining notes are on the crystal's structure and ground state.", "Without a U, the gap in r²SCAN+rVV10 of a compound with moments on an open d shell can be several times too narrow.", "r²SCAN+rVV10 can choose the wrong magnetic order, or give one to a crystal that really has none."], "caution": "Some of these results are doubtful; see the notes after them.", "values": {"electron_mass_mₑ": "over 50", "electron_masses_by_direction_mₑ": {"at 18° from [101]": "over 50", "at 7° from [10−1]": "over 50", "at 2° from the normal to the ac plane": "over 50"}, "electron_density_of_states_mass_mₑ": 15, "effective_density_of_conduction_states_at_300_K_per_cm3": 1.4e+21, "conduction_bottom_at": "zone-boundary point k = (0.5, 0, −0.5)", "distance_to_the_next_conduction_band_of_its_spin_eV": 2.34, "distance_to_the_conduction_bottom_of_the_other_spin_eV": 2.37, "hole_mass_mₑ": 44, "hole_masses_by_direction_mₑ": {"at 19° from c": 19, "at 19° from a": "over 50", "at 13° from the normal to the ac plane": "over 50"}, "hole_density_of_states_mass_mₑ": 12, "effective_density_of_valence_states_at_300_K_per_cm3": 1e+21, "valence_top_at": "zone-boundary point k = (0.5, 0, 0)", "distance_to_the_next_valence_band_of_its_spin_eV": 0.98, "distance_to_the_valence_top_of_the_other_spin_eV": 0.49}, "structure": {"cell": {"a": 6.385, "b": 7.252, "c": 7.682, "alpha": 111.48, "beta": 94, "gamma": 108.54}, "sites": [["N", "2i", 0.1351, 0.8785, 0.1572], ["N", "2i", 0.2838, 0.1125, 0.9132], ["H", "2i", 0.0129, 0.7194, 0.3368], ["H", "2i", 0.136, 0.9904, 0.6255], ["H", "2i", 0.1309, 0.4119, 0.906], ["H", "2i", 0.192, 0.329, 0.3953], ["H", "2i", 0.2097, 0.4577, 0.2698], ["H", "2i", 0.2308, 0.7945, 0.0949], ["H", "2i", 0.2393, 1.0052, 0.2783], ["H", "2i", 0.1856, 0.6648, 0.7021], ["H", "2i", 0.3536, -0.0022, 0.8753], ["H", "2i", 0.4007, 0.2494, 0.0168], ["H", "2i", 0.4161, 0.693, 0.6345], ["Cu", "1a", 0, 0, 0], ["C", "2i", 0.0491, 0.2563, 0.7862], ["C", "2i", 0.2199, 0.1474, 0.7442], ["C", "2i", 0.4202, 0.273, 0.6832], ["O", "2i", 0.1001, 0.3491, 0.3018], ["O", "2i", 0.3491, 0.7147, 0.7476], ["O", "2i", 0.3841, 0.2584, 0.5139], ["O", "2i", 0.3964, 0.6206, 0.1975]], "relaxed_in": "r²SCAN+rVV10", "starting_structure": "a measured one from the Crystallography Open Database"}, "ground_state": {"method": "r²SCAN+rVV10", "program": "dft", "energy_above_hull_meV_per_atom": 83, "magnetic_order": "ferromagnetic", "kind_of_order_is_decided_in_this_method": false}, "notes_on_the_results": {"notes": ["Electrons, whose edge lies at the zone-boundary point k = (0.5, 0, −0.5): 61 mₑ at 18° from [101], 160 at 7° from [10−1] and 1500 at 2° from the normal to the ac plane, with a harmonic mean of 130. Their density-of-states mass, that of one band with both spins which would hold as many carriers as all their valleys do, is 14.9 mₑ. At the edge's own wavevector, the next band of its spin lies 2.58 eV higher. Among the states within 0.1 eV of the edge, that vertical distance falls to about 2.34 eV. The other spin's edge lies about 2.37 eV higher.", "Holes, whose edge lies at the zone-boundary point k = (0.5, 0, 0): 19.3 mₑ at 19° from c, 74 at 19° from a and 370 at 13° from the normal to the ac plane, with a harmonic mean of 44.0. Their density-of-states mass, that of one band with both spins which would hold as many carriers as all their valleys do, is 11.7 mₑ. At the edge's own wavevector, the next band of its spin lies 1.10 eV lower. Among the states within 0.1 eV of the edge, that vertical distance falls to about 0.98 eV. The other spin's edge lies about 0.49 eV lower.", "The gap of these bands, 1.81 eV, is well under HSE06's, 4.00, but HSE06 can overstate the gaps of such compounds, so either may be the nearer.", "The remaining notes are on the crystal's structure and ground state.", "Its volume ends 6% smaller than in the measured structure from which it began. The calculation leaves out thermal and zero-point expansion.", "The magnetic order is undecided, since the lowest states are too close to rank with confidence."], "on_the_method": {"known_error": "We have no test on magnets or on crystals of molecules or on bands as narrow as its electrons' and holes', whose masses depend strongly on the functional, and whose real carriers often hop as small polarons."}}, "run_times": {"this_property": ["r²SCAN+rVV10 single point with band energies, 4 runs (41 atoms, 160 k-points, spin-polarised): from 18 s (bands at 40 k-points) to 53 s (bands at 320 k-points) on 16 vCPUs (AMD EPYC), summing to 2.5 min.", "BoltzTraP2, band interpolation and Boltzmann transport (41 atoms, 3 bands, 106 irreducible k-points): 3 s on 4 vCPUs (AMD EPYC).", "Together these used 40 vCPU-minutes."]}}